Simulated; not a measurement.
{"material": "amorphous Al₀.₈Zr₀.₂O₁.₆ on 4H-SiC", "family": "amorphous insulators on GaN and silicon carbide", "design": {"channel": "4H-SiC", "host": "Al", "guest": "Zr", "share": 0.2, "nitrogen": 0}, "what": "one cell of amorphous Al₀.₈Zr₀.₂O₁.₆", "formula": "Al36Zr9O72", "method": "Quenched from the melt with the learned potential PET-MAD, which also gave the vibrations, and relaxed with its cell in r²SCAN (our DFT code). The gap with vibrations is from one snapshot, so its difference from the gap at rest is noisy. A gap is at Γ. It passes over one filled level for every 20 anions, and up to as many empty ones that are spread over fewer than ten atoms. Our DFT code is version 0.2.0, and VASP is version 6.6.1, in our patched build r10. PET-MAD gives forces in two ways, as the gradient of its energy and by a quicker direct prediction, which needn't agree with it. This cell was quenched with the gradient, and the glasses in the method's own check against measurements with the direct forces. The optical permittivity is from r²SCAN in VASP.", "check_against_measurements": {"summary": "Barriers for holes were compared with 18 photoemission values from three groups, mostly of simple oxides on GaN. A change of insulator within one group's values was 0.63 eV off, against 1.03 eV for predicting no change, but among the metal oxides alone it was hardly better than predicting no change. Barriers for electrons failed the same check (1.6 eV off, no better than no change), and oxynitrides, the interface's own dipole and the other properties are unchecked.", "properties": {"barrier for holes": {"bar": "missed, with an error in a change of 0.63 eV, where 0.5 was allowed and predicting no change gives 1.03", "least_change_taken_as_resolved": "0.65 eV"}}, "failed": {"barrier for electrons": "an error in a change of 1.63 eV, against a bar of 0.50 and 1.60 for predicting no change"}}, "known_limit": "Against 12 measured cases on GaN and SiC, ten of this method's conduction edges were within about 0.8 eV, as often high as low. MgO's was about 3 eV too low, and that of an oxide of Al and Ti 1.5 eV too high. So a change in the barrier for electrons between insulators was no better than predicting none.", "caveats": ["By our own rule, a cell is partly crystallised if its cations' strongest Bragg peak is over half a perfect crystal's. Glassy ones have 0.15 to 0.4 of it, and some lie between.", "The hybrid's gaps of these glasses can miss those of real films by about 2 eV either way. Silica's is 9.9 eV against a measured 8.9 (Afanas'ev and Stesmans, 2000), and MgO's barriers on GaN are 2.3 eV for holes and 0.1 for electrons, against a measured 1.2 and 2.8 (Supardan and colleagues, 2019)."], "quench_ps": 13.8, "partly_crystallised": false, "density_g_cm3": 3.39, "optical_permittivity_zz": 2.941, "gap_ev": {"r2scan": 4.547, "hse06": 5.659, "dielectric_dependent_pbe0": 7.299, "dielectric_dependent_pbe0_with_vibrations": 6.749}, "cations": {"Al": {"anions_around": 4.5, "median_bond_angstrom": 1.805}, "Zr": {"anions_around": 6.667, "median_bond_angstrom": 2.139}}, "largest_force_left_ev_angstrom": 0.046, "structure_from_learned_potential": {"lattice_angstrom": [[11.31, 0.0, 0.0], [0.0, 11.31, 0.0], [0.0, 0.0, 11.31]], "sites_fractional": [["O", 0.7725, 0.0684, 0.3059], ["O", 0.2507, 0.5129, 0.52], ["O", 0.695, 0.3005, 0.5957], ["O", 0.017, 0.6518, 0.5706], ["Al", 0.3191, 0.7885, 0.4989], ["Al", 0.9658, 0.2843, 0.5288], ["Al", 0.777, 0.6882, 0.7326], ["Al", 0.0069, 0.7466, 0.7017], ["O", 0.0326, 0.7416, 0.2536], ["O", 0.7007, 0.6048, 0.0234], ["O", 0.1011, 0.5754, 0.3728], ["Al", 0.2596, 0.913, 0.9821], ["Zr", 0.2424, 0.9717, 0.7392], ["O", 0.2542, 0.0558, 0.9061], ["Al", 0.0784, 0.602, 0.1974], ["Al", 0.761, 0.7655, 0.3548], ["Al", 0.4753, 0.324, 0.0255], ["O", 0.758, 0.1115, 0.0225], ["O", 0.226, 0.1149, 0.4527], ["Al", 0.9489, 0.3235, 0.8595], ["O", 0.507, 0.4945, 0.5846], ["Al", 0.6742, 0.2053, 0.9303], ["O", 0.045, 0.4454, 0.1902], ["Al", 0.7084, 0.7426, 0.9589], ["O", 0.2401, 0.1062, 0.119], ["O", 0.6625, 0.7335, 0.8152], ["Al", 0.2098, 0.091, 0.2793], ["Zr", 0.3966, 0.0647, 0.4999], ["O", 0.1689, 0.8037, 0.4465], ["O", 0.6303, 0.3442, 0.999], ["O", 0.8686, 0.6704, 0.4056], ["O", 0.3817, 0.9118, 0.0759], ["O", 0.9282, 0.0087, 0.1302], ["Al", 0.8516, 0.5569, 0.509], ["O", 0.3992, 0.4594, 0.0379], ["O", 0.6096, 0.2919, 0.3428], ["O", 0.0186, 0.6428, 0.0498], ["O", 0.2884, 0.4009, 0.3138], ["O", 0.2365, 0.5832, 0.1948], ["Al", 0.6518, 0.4556, 0.5795], ["Al", 0.3442, 0.5961, 0.0825], ["Al", 0.1771, 0.1841, 0.9669], ["O", 0.9932, 0.1275, 0.4872], ["Zr", 0.7063, 0.1779, 0.4398], ["O", 0.297, 0.8352, 0.8499], ["O", 0.8615, 0.2654, 0.4035], ["O", 0.2049, 0.3209, 0.0482], ["O", 0.4492, 0.6873, 0.1562], ["Al", 0.2366, 0.2751, 0.4301], ["O", 0.9496, 0.8885, 0.4685], ["Al", 0.4527, 0.3365, 0.3174], ["Al", 0.3707, 0.5542, 0.6134], ["Zr", 0.7392, 0.9533, 0.1282], ["O", 0.1231, 0.8783, 0.0325], ["O", 0.3359, 0.7083, 0.6385], ["O", 0.6095, 0.1625, 0.7896], ["O", 0.563, 0.9487, 0.2235], ["O", 0.1368, 0.3173, 0.5455], ["Al", 0.5768, 0.9096, 0.3856], ["Al", 0.2579, 0.5559, 0.3597], ["O", 0.5113, 0.1441, 0.9853], ["Al", 0.4564, 0.1643, 0.8231], ["O", 0.6093, 0.7379, 0.3237], ["Al", 0.0263, 0.5988, 0.897], ["O", 0.5689, 0.0616, 0.4466], ["O", 0.4455, 0.2651, 0.1733], ["O", 0.7726, 0.4359, 0.1896], ["O", 0.7232, 0.4881, 0.4401], ["Al", 0.1788, 0.359, 0.196], ["O", 0.5257, 0.4859, 0.2889], ["O", 0.7124, 0.8727, 0.4606], ["O", 0.3933, 0.0926, 0.6978], ["Al", 0.9136, 0.382, 0.1436], ["Al", 0.823, 0.9218, 0.5606], ["O", 0.8531, 0.8089, 0.6637], ["O", 0.1966, 0.2691, 0.8218], ["Al", 0.7372, 0.1921, 0.7025], ["O", 0.0876, 0.0033, 0.3097], ["O", 0.3944, 0.257, 0.4443], ["O", 0.9077, 0.655, 0.8115], ["O", 0.4089, 0.3036, 0.8793], ["O", 0.9309, 0.2319, 0.1659], ["Al", 0.0934, 0.5183, 0.5233], ["Al", 0.501, 0.8306, 0.1292], ["Zr", 0.2652, 0.4258, 0.8949], ["Al", 0.2735, 0.6836, 0.798], ["Al", 0.9114, 0.1361, 0.0435], ["Al", 0.4949, 0.6391, 0.3025], ["O", 0.9736, 0.2841, 0.6969], ["O", 0.1182, 0.6774, 0.7937], ["O", 0.1453, 0.2394, 0.2942], ["Zr", 0.9795, 0.8243, 0.1051], ["Al", 0.1247, 0.2426, 0.6893], ["O", 0.2854, 0.9366, 0.5712], ["O", 0.4403, 0.8796, 0.4474], ["Al", 0.7304, 0.4606, 0.0331], ["O", 0.8139, 0.8324, 0.2283], ["O", 0.872, 0.3986, 0.9922], ["O", 0.3155, 0.5234, 0.7562], ["O", 0.0637, 0.4474, 0.8729], ["O", 0.7764, 0.0743, 0.6008], ["Al", 0.0255, 0.7381, 0.4165], ["Zr", 0.1034, 0.9789, 0.5111], ["O", 0.7578, 0.5634, 0.638], ["O", 0.2713, 0.619, 0.9501], ["O", 0.3709, 0.6599, 0.3938], ["Zr", 0.4186, 0.0837, 0.1404], ["O", 0.6182, 0.8465, 0.0354], ["O", 0.0158, 0.1908, 0.9436], ["Al", 0.6749, 0.4297, 0.3088], ["Zr", 0.9449, 0.1159, 0.3086], ["O", 0.9562, 0.4428, 0.5189], ["O", 0.3639, 0.0563, 0.3031], ["O", 0.8021, 0.249, 0.8353], ["O", 0.8316, 0.8381, 0.0004], ["O", 0.0903, 0.8801, 0.6796], ["O", 0.1347, 0.093, 0.6685]]}, "structure_after_r2scan": {"lattice_angstrom": [[11.461, 0.054, -0.062], [0.054, 11.206, -0.155], [-0.062, -0.155, 11.231]], "sites_fractional": [["O", 0.7713, 0.0673, 0.3023], ["O", 0.2512, 0.5125, 0.5183], ["O", 0.694, 0.3036, 0.5971], ["O", 0.0183, 0.6516, 0.5692], ["Al", 0.3201, 0.788, 0.4989], ["Al", 0.9629, 0.284, 0.53], ["Al", 0.7823, 0.6949, 0.7317], ["Al", 0.0097, 0.7478, 0.7019], ["O", 0.0294, 0.7407, 0.255], ["O", 0.7012, 0.6055, 0.0197], ["O", 0.1013, 0.573, 0.372], ["Al", 0.2537, 0.9126, 0.985], ["Zr", 0.2446, 0.9684, 0.7386], ["O", 0.2444, 0.0526, 0.907], ["Al", 0.0788, 0.6018, 0.1953], ["Al", 0.7619, 0.7635, 0.3524], ["Al", 0.4766, 0.3229, 0.0256], ["O", 0.7587, 0.1101, 0.0219], ["O", 0.2275, 0.1176, 0.4536], ["Al", 0.9474, 0.3236, 0.8612], ["O", 0.5089, 0.4985, 0.5837], ["Al", 0.6767, 0.2045, 0.9301], ["O", 0.045, 0.4447, 0.1878], ["Al", 0.7083, 0.7436, 0.9575], ["O", 0.2389, 0.1053, 0.1205], ["O", 0.6663, 0.7386, 0.8116], ["Al", 0.2094, 0.0904, 0.2806], ["Zr", 0.3967, 0.0652, 0.5008], ["O", 0.1696, 0.7999, 0.4459], ["O", 0.6298, 0.344, 0.0004], ["O", 0.8685, 0.668, 0.4042], ["O", 0.381, 0.9108, 0.0726], ["O", 0.9267, 0.0088, 0.1316], ["Al", 0.8514, 0.5557, 0.5071], ["O", 0.3989, 0.4596, 0.0396], ["O", 0.6075, 0.2906, 0.342], ["O", 0.0196, 0.6423, 0.0481], ["O", 0.2887, 0.4015, 0.3117], ["O", 0.235, 0.5857, 0.1955], ["Al", 0.6528, 0.46, 0.5801], ["Al", 0.3423, 0.5978, 0.0852], ["Al", 0.1732, 0.1852, 0.965], ["O", 0.9963, 0.1288, 0.4861], ["Zr", 0.7041, 0.1762, 0.4384], ["O", 0.2939, 0.8333, 0.8513], ["O", 0.8577, 0.2618, 0.4056], ["O", 0.2074, 0.321, 0.0481], ["O", 0.4476, 0.6896, 0.1591], ["Al", 0.2375, 0.2789, 0.4328], ["O", 0.9522, 0.8887, 0.4673], ["Al", 0.4513, 0.3379, 0.3193], ["Al", 0.3715, 0.5535, 0.6131], ["Zr", 0.7373, 0.9545, 0.13], ["O", 0.1209, 0.8755, 0.0363], ["O", 0.3358, 0.7088, 0.6395], ["O", 0.6119, 0.1631, 0.7877], ["O", 0.5628, 0.9474, 0.2262], ["O", 0.1368, 0.322, 0.5491], ["Al", 0.5775, 0.907, 0.3882], ["Al", 0.2567, 0.5575, 0.3598], ["O", 0.5097, 0.1428, 0.9835], ["Al", 0.4621, 0.1633, 0.8221], ["O", 0.6104, 0.736, 0.3271], ["Al", 0.0275, 0.5984, 0.8939], ["O", 0.5679, 0.0617, 0.4503], ["O", 0.4455, 0.2658, 0.1729], ["O", 0.7707, 0.4375, 0.1914], ["O", 0.7225, 0.487, 0.4401], ["Al", 0.1777, 0.3572, 0.1966], ["O", 0.5244, 0.4859, 0.2897], ["O", 0.7161, 0.875, 0.4592], ["O", 0.3941, 0.0892, 0.7], ["Al", 0.9118, 0.3835, 0.1465], ["Al", 0.8273, 0.9241, 0.5591], ["O", 0.8575, 0.814, 0.6639], ["O", 0.1969, 0.2676, 0.8229], ["Al", 0.7369, 0.1948, 0.7019], ["O", 0.0889, 0.0026, 0.3082], ["O", 0.3936, 0.2605, 0.4459], ["O", 0.9113, 0.6605, 0.8108], ["O", 0.4113, 0.3046, 0.8766], ["O", 0.9288, 0.2324, 0.1681], ["Al", 0.0944, 0.5147, 0.5223], ["Al", 0.5003, 0.8312, 0.1272], ["Zr", 0.2688, 0.4249, 0.8952], ["Al", 0.272, 0.6808, 0.7989], ["Al", 0.9107, 0.1343, 0.0429], ["Al", 0.4943, 0.6405, 0.3045], ["O", 0.9731, 0.2827, 0.697], ["O", 0.1192, 0.6736, 0.7917], ["O", 0.1449, 0.2412, 0.2962], ["Zr", 0.9777, 0.8237, 0.1065], ["Al", 0.1236, 0.2433, 0.6893], ["O", 0.2857, 0.9373, 0.5669], ["O", 0.4422, 0.8783, 0.449], ["Al", 0.7302, 0.4607, 0.0336], ["O", 0.8122, 0.8302, 0.2267], ["O", 0.8707, 0.3991, 0.9946], ["O", 0.3162, 0.5207, 0.7548], ["O", 0.0601, 0.4451, 0.8724], ["O", 0.7795, 0.0775, 0.5983], ["Al", 0.0257, 0.7347, 0.4181], ["Zr", 0.1062, 0.9786, 0.5091], ["O", 0.7613, 0.5664, 0.6377], ["O", 0.2702, 0.6185, 0.9515], ["O", 0.3712, 0.659, 0.3951], ["Zr", 0.4152, 0.0842, 0.1398], ["O", 0.6165, 0.8462, 0.0352], ["O", 0.0139, 0.1902, 0.9448], ["Al", 0.6716, 0.4279, 0.3078], ["Zr", 0.9439, 0.1143, 0.3082], ["O", 0.9566, 0.442, 0.5148], ["O", 0.3634, 0.0562, 0.3026], ["O", 0.8027, 0.2489, 0.8362], ["O", 0.8295, 0.839, 0.0005], ["O", 0.0944, 0.8789, 0.679], ["O", 0.1384, 0.0926, 0.667]]}, "run_times": ["r²SCAN and HSE06 on the channel's crystal in our DFT code (8 atoms): 8 s on 16 vCPUs (Intel Xeon).", "melt and quench of the insulator on the channel with PET-MAD, 10 runs (284 atoms): 899 to 1,147 s each on 16 vCPUs (AMD EPYC, Intel Xeon).", "r²SCAN relaxation of the stack in our DFT code, 10 runs (380 atoms): 129 to 370 s each on 16 vCPUs (AMD EPYC, Intel Xeon).", "melt, quench and vibrations of the glass with PET-MAD, on its energy's gradient, 6 runs (117 atoms): 4,792 to 5,523 s each on 4 vCPUs (AMD EPYC).", "r²SCAN relaxation of the glass in our DFT code, 6 runs (117 atoms): 91 to 323 s each on 16 vCPUs (AMD EPYC, Intel Xeon).", "levels of the glass in our DFT code, once with HSE06 and twice with dielectric-dependent PBE0, 6 runs (117 atoms): 148 to 467 s each on 16 vCPUs (AMD EPYC, Intel Xeon)."]}